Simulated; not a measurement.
{"defect": "interstitial O", "place": "5.1 Å into the amorphous InGaZnO₄ from interface 1, amorphous InGaZnO₄ under amorphous SiO₂", "stack": "amorphous SiO₂ on amorphous InGaZnO₄", "series": ["interstitial O in a stack of amorphous SiO₂ on amorphous InGaZnO₄, by its depth at interface 1, amorphous InGaZnO₄ under amorphous SiO₂"], "model": "The clean cell has 245 atoms and is 11.0 × 11.0 Å in the plane. It repeats 14 Å of amorphous InGaZnO₄ and 12 Å of amorphous SiO₂, with no vacuum. The periodic stack has 14 Å of amorphous InGaZnO₄ and 12 Å of amorphous SiO₂, with two abrupt interfaces and no hydrogen. Both glasses were melted and quenched together, with walls to keep their cations from mixing, on the learned potential NEP89, and then annealed on the learned potential PET-MAD, while a restraint kept the layers from polarising along the normal. This one was chosen from 8 that r²SCAN relaxed, by their energies, gaps, built-in fields and odd coordinations. r²SCAN aged it by keeping whichever of 644 local disturbances lowered it, and relaxed its atoms and its period at a fixed area. The disorder of so small a cell leaves a built-in field of about 0.6 V/nm in the amorphous SiO₂, in r²SCAN. It is one model of many possible local structures.", "method": "Plane-wave PAW DFT in our DFT code, with waves that fade out about a cutoff of 510 eV and end at 561, the one k-point (¼, ¼, ¼) and 0.01 eV of Gaussian smearing. The meta-GGA r²SCAN and the screened hybrid HSE06 each relaxed all the atoms, at a fixed lattice. The learned potential PET-MAD, which knows no charge, relaxed 78 starts near this site and proposed 26 forms. Rough neutral single points, and then the relaxed states' orbitals, suggested which charges could be stable with the Fermi level between about -0.3 and 2.9 eV on HSE06's scale below. No charge past ±4 was tried, nor past ±2 in a cell that differs from the clean one only by an O atom or an added H. r²SCAN relaxed the likeliest forms, and some that were built by rule, with the charge +2, +1 or 0. In each charge that it held, it also relaxed any new form among the lowest two that another learned potential found from those forms and 32 or more distortions. That search had two rounds, whose starts and forms are counted together, repeats included. The second had more and other distortions, and handed up to twice as many forms to r²SCAN. HSE06 relaxed the lowest of them and further starts, with the charge +2, +1 or 0. Each charge's lowest state was then solved again, in every functional, with a free spin and a search for lower electronic states. A charge counts only if it stays at the defect. Its periodic images are removed by this study's own solution of Komsa and Pasquarello's model, with a Gaussian charge and a fitted dipole between layers of calculated permittivity, lined up at the far atoms. As a check, HSE06 relaxed each state again in a cell of twice the area, without that search. A layer's band edges are calculated apart, in the same functional on a k-mesh, and lined up by the potential at its inner atoms. They are the bulk material's, and lack a thin layer's confinement, though a monolayer's are those of the lone sheet. A crystal's have r²SCAN's shift from spin–orbit coupling, which nothing else has, and a glass's lie in the tails of its bands. No energy has vibrations or temperature.", "known_errors": "Against 10 measured levels of dangling bonds at Si and SiC under SiO₂, HSE06 was 0.58 eV off on average (28% of the gap). That failed our check, as it did no better between like cases than predicting no change. On Si its +1/0 levels were on average 0.31 eV too low (28%), and its 0/−1 levels 0.13 eV too high (12%). On SiC those of a C adatom over a second-layer C, which may not be the measured centre, were 2.01 eV too high (62%). Against 46 measured levels of main-group defects in bulk crystals, placed in the middle of such stacks' channels, HSE06 gave a value for 43, and was 0.13 eV off on average (7% of the gap). That missed our marks, but beat predicting no change between like cases. Against 24 measured levels of transition metals placed likewise, HSE06 was 0.18 eV off on average (13% of the gap). That passed our check. Against 9 measured levels in insulators, which are less surely assigned, HSE06 gave a value for 7, and was 0.54 eV off on average (8% of the insulator's calculated gap), mostly too low. That missed our marks, but beat predicting no change between like cases. Against 36 measured valence offsets at insulators, HSE06 was 0.73 eV off on average (36% of their size), mostly too low. That missed our marks, but beat predicting no change between like cases. HSE06's isotropic hyperfine couplings were a median of 22% from 9 measured ones. That missed our marks, but beat predicting no change between like cases. This stack's HSE06 barrier for holes from amorphous InGaZnO₄ into amorphous SiO₂, as a mean over its interfaces, is 0.81 eV (51%) under one laboratory's measurement. A 4×4 k-mesh moved r²SCAN's formation energies of seven defects by up to 0.03 eV (about 1%) in a stack on Si that is 12 Å wide, and a Si vacancy's by 0.18 eV (about 5%) in one of 11 Å. The search for forms had one round unless the method says two, and it can miss a lower one, above all in a glass. After one round, a harder search put some charge over 0.1 eV lower in r²SCAN in 18 of 70 random defects, by 0.55 eV on average (19% of those formation energies) and up to 1.3. After two, a third round did so in 8 of 50 others, by 0.47 eV on average (23% of those formation energies) and up to 1.0. A state with fewer than two unpaired electrons had our DFT code's light search for lower electronic states, and its standard one lowered none of 180 such states. In 139 defects, VASP's r²SCAN levels on the same structures differed by 0.02 eV on average (0.8% of the first layer's HSE06 gap).", "notes": ["In HSE06 these atoms have left their sites in the clean stack, by up to 1.8 Å: in charge +2 and +1, Si147. The energies and levels of such a charge include that rearrangement.", "In HSE06's charge +2 the stack has rebonded well beyond the defect, and an atom over 5 Å away has moved by over 1 Å. Its energy and levels include that rearrangement.", "In HSE06's charge 0 the added atom has displaced one of the stack's own, which leaves O178 as the interstitial. ", "In HSE06's charge +2 the atoms that have moved or rebonded reach nearly or right across the cell, so that form may need its own periodic images. ", "A level within about 1 eV of an edge of amorphous InGaZnO₄ may be that of a carrier which the glass traps by itself, beside the defect.", "In charge +2 it lies 0.3 Å into the amorphous SiO₂ from interface 1, amorphous InGaZnO₄ under amorphous SiO₂.", "In charge +1 it lies 0.4 Å into the amorphous InGaZnO₄ from interface 1, amorphous InGaZnO₄ under amorphous SiO₂."], "conventions": "Edges, levels and orbitals count from each functional's own valence edge of amorphous InGaZnO₄, where that layer comes nearest to the defect. A formation energy has the Fermi level there, and exchanges atoms with O₂ molecules. Atoms keep their numbers in the clean stack. The near atoms' places count from the defect's centre, with z across the layers. Each is at its periodic image nearest that, so a bond may cross the cell's edge. An IAO charge is an atom's charge in our DFT code's intrinsic atomic orbitals. A distortion includes any shift of whole layers against each other, which so small a cell can exaggerate.", "band_edges_eV": {"HSE06": {"amorphous InGaZnO₄": {"valence": 0.0, "conduction": 2.62}, "amorphous SiO₂": {"valence": -0.37, "conduction": 7.1}}, "HISS": {"amorphous InGaZnO₄": {"valence": 0.0, "conduction": 3.55}, "amorphous SiO₂": {"valence": -0.49, "conduction": 8.05}}, "TASK": {"amorphous InGaZnO₄": {"valence": 0.0, "conduction": 2.47}, "amorphous SiO₂": {"valence": -0.56, "conduction": 7.93}}, "r²SCAN": {"amorphous InGaZnO₄": {"valence": 0.0, "conduction": 1.51}, "amorphous SiO₂": {"valence": -0.38, "conduction": 5.99}}}, "lowest held charges as the Fermi level rises through the gap of amorphous InGaZnO₄": {"HSE06": ["+2", "0"], "HISS": ["+2", "0"], "TASK": ["+2", "0"], "r²SCAN": ["+2", "0"]}, "charge_transition_levels": [{"charges": "+2/+1", "eV": {"HSE06": 1.89, "HISS": 2.29, "TASK": 1.42, "r²SCAN": 0.93}, "against amorphous InGaZnO₄": {"in the gap": ["HSE06", "HISS", "TASK", "r²SCAN"]}, "in_HSE06": {"both_charges_can_be_the_lowest": false, "mass_weighted_distortion_angstrom_root_u": 10.2, "note": "The two charges differ in their bonds, so the distortion and any relaxation energy include that rebonding, which may have a barrier.", "from the edges of amorphous InGaZnO₄, eV": {"over_valence": 1.89, "under_conduction": 0.73}, "from the edges of amorphous SiO₂, eV": {"over_valence": 2.26, "under_conduction": 5.21}}}, {"charges": "+2/0", "eV": {"HSE06": 1.67, "HISS": 2.08, "TASK": 0.98, "r²SCAN": 0.7}, "against amorphous InGaZnO₄": {"in the gap": ["HSE06", "HISS", "TASK", "r²SCAN"]}, "in_HSE06": {"both_charges_can_be_the_lowest": true, "mass_weighted_distortion_angstrom_root_u": 31.5, "note": "The two charges differ in their bonds, so the distortion and any relaxation energy include that rebonding, which may have a barrier.", "from the edges of amorphous InGaZnO₄, eV": {"over_valence": 1.67, "under_conduction": 0.95}, "from the edges of amorphous SiO₂, eV": {"over_valence": 2.04, "under_conduction": 5.43}}}, {"charges": "+1/0", "eV": {"HSE06": 1.45, "TASK": 0.53, "r²SCAN": 0.46}, "against amorphous InGaZnO₄": {"in the gap": ["HSE06", "HISS", "TASK", "r²SCAN"]}, "in_HSE06": {"both_charges_can_be_the_lowest": false, "mass_weighted_distortion_angstrom_root_u": 27.7, "note": "The two charges differ in their bonds, so the distortion and any relaxation energy include that rebonding, which may have a barrier.", "from the edges of amorphous InGaZnO₄, eV": {"over_valence": 1.45, "under_conduction": 1.18}, "from the edges of amorphous SiO₂, eV": {"over_valence": 1.82, "under_conduction": 5.66}, "at the fixed atoms of charge 0": {"vertical_level_eV": -0.1, "relaxation_energy_eV": 1.55}, "eV in a cell of twice the area": 1.54}}], "U = E(q+1) + E(q−1) − 2E(q), in eV, by q": {"+1": {"HSE06": -0.45, "HISS": -0.42, "TASK": -0.89, "r²SCAN": -0.47}}, "charge_states": [{"charge": "+2", "formation_energy_eV": {"HSE06": -2.08, "HISS": -3.01, "r²SCAN": -0.29}, "in_HSE06": {"net_spin_moment_mu_B": 2, "atoms": [{"atom": "O246", "bonds_angstrom": {"O66": 1.189}, "iao_charge": 0.0}, {"atom": "O66", "bonds_angstrom": {"O246": 1.189}, "iao_charge": 0.12, "iao_charge_in_the_clean_stack": -0.89}, {"atom": "Ga11", "bonds_angstrom": {"O61": 1.805, "O178": 1.842, "O65": 1.859, "O205": 1.896}, "bond_angles_degrees": [87.3, 99.5, 105.0, 108.4, 118.1, 128.0], "iao_charge": 1.09, "iao_charge_in_the_clean_stack": 1.05}, {"atom": "O176", "bonds_angstrom": {"Si147": 1.625, "Zn49": 2.197, "In30": 2.238}, "bond_angles_degrees": [94.5, 99.1, 126.5], "iao_charge": -0.99, "iao_charge_in_the_clean_stack": -0.86}, {"atom": "In22", "bonds_angstrom": {"O212": 2.115, "O220": 2.155, "O65": 2.182, "O209": 2.212, "O241": 2.307}, "iao_charge": 1.28, "iao_charge_in_the_clean_stack": 1.28}, {"atom": "In25", "bonds_angstrom": {"O83": 2.023, "O188": 2.074, "O203": 2.092, "O202": 2.127, "O123": 2.176}, "iao_charge": 1.18, "iao_charge_in_the_clean_stack": 1.19}, {"atom": "O184", "bonds_angstrom": {"Si151": 1.657, "Zn52": 1.98, "In30": 2.219}, "bond_angles_degrees": [112.0, 114.7, 131.9], "iao_charge": -0.98, "iao_charge_in_the_clean_stack": -1.01}, {"atom": "In36", "bonds_angstrom": {"O209": 2.05, "O243": 2.125, "O63": 2.136, "O130": 2.164, "O85": 2.206}, "iao_charge": 1.22, "iao_charge_in_the_clean_stack": 1.23}], "new_bonds_angstrom": {"Ga9–O231": 2.2, "In26–O234": 2.34, "In28–O212": 2.33, "In30–O184": 2.22, "Zn49–O61": 2.09, "Zn49–O176": 2.2, "Zn54–O108": 2.25, "O66–O246": 1.19, "O127–Si147": 1.7}, "broken_bonds_angstrom": {"Ga11–O176": 3.0, "In22–O66": 3.44, "In25–O184": 2.72, "In36–O66": 3.66, "Zn49–O100": 3.55, "Zn49–O178": 2.82, "Zn54–O61": 3.24, "O66–Si147": 4.04}, "largest_move_of_a_host_atom_angstrom": {"within 5 Å": 1.95, "beyond": 1.26}, "hirshfeld_spins": {"O66": 1.04, "O246": 0.88}, "hyperfine_couplings_MHz": [{"atom": "O66", "isotope": "O-17", "isotropic": -42.6, "principal_values": [-95.8, -92.6, 60.7]}, {"atom": "O246", "isotope": "O-17", "isotropic": -37.9, "principal_values": [-83.3, -78.1, 47.8]}, {"atom": "In36", "isotope": "In-115", "isotropic": -8.5, "principal_values": [-9.6, -9.5, -6.6]}, {"atom": "O116", "isotope": "O-17", "isotropic": -2.1, "principal_values": [-4.0, -1.3, -1.2]}], "localised_orbitals": [{"eV": 3.03, "spin": "down", "filling": 0.0, "share_on_the_near_atoms": 0.79, "largest_shares": {"O66": 0.36, "O246": 0.29}}, {"eV": 3.17, "spin": "down", "filling": 0.0, "share_on_the_near_atoms": 0.76, "largest_shares": {"O66": 0.37, "O246": 0.32}}, {"eV": 3.23, "spin": "down", "filling": 0.0, "share_on_the_near_atoms": 0.49, "largest_shares": {"O66": 0.24, "O246": 0.21}}], "included_correction_for_periodic_images_eV": 0.29, "near_atoms_angstrom": {"O178": [0.11, 0.11, 0.1], "Zn41": [-0.78, -1.42, 0.83], "Ga11": [1.67, 1.08, 0.24], "In24": [-0.86, 1.2, -1.44], "O205": [1.3, 1.76, -1.49], "O226": [0.23, -2.62, -0.44], "O85": [-2.65, -0.85, 0.46], "Zn49": [2.09, -1.9, 0.12], "O209": [-1.67, 2.26, 0.44], "O176": [1.78, -1.21, 2.18], "O61": [3.06, -0.05, 0.01], "O65": [1.63, 2.66, 1.21], "O223": [-0.59, -2.31, 2.54], "O208": [-2.82, 0.5, -2.0], "O246": [-1.0, 1.2, 3.21], "In36": [-3.16, 1.13, 1.29], "Si147": [0.78, -1.87, 3.28], "In22": [-0.33, 3.51, 1.68], "O220": [-0.2, 4.27, -0.33], "O203": [3.59, -2.67, -0.94], "O243": [-3.71, -0.28, 2.79], "O66": [-1.18, 1.5, 4.35], "O202": [2.88, -3.57, 1.54], "O241": [0.92, 3.36, 3.61], "In30": [3.64, -2.02, 3.11], "O63": [-3.71, 2.56, 2.78], "O83": [-4.2, -3.46, 0.45], "O123": [5.01, -1.5, 1.61], "O130": [-5.25, 1.42, 0.82], "O212": [-1.78, 4.41, 2.93], "In25": [4.78, -3.41, 0.61], "Si151": [-4.59, -3.34, 4.13], "O188": [4.66, -5.31, -0.22], "O184": [5.03, -3.74, 3.3], "Zn52": [4.78, 5.32, 3.0]}}, "higher_forms_without_the_electronic_search": {"r²SCAN": [{"eV_higher": 1.45, "net_spin_moment_mu_B": 0, "new_bonds_angstrom": {"Ga9–O231": 2.22, "In22–O246": 2.45, "In26–O234": 2.34, "In28–O212": 2.31, "In30–O184": 2.23, "Zn49–O61": 2.09, "Zn49–O176": 2.22, "Zn49–O202": 2.26, "Zn54–O108": 2.24, "O66–O246": 1.23, "O127–Si147": 1.71}, "broken_bonds_angstrom": {"Ga11–O176": 2.96, "Ga20–O242": 2.81, "In22–O66": 3.27, "In25–O184": 2.64, "In36–O66": 3.34, "Zn49–O100": 3.54, "Zn49–O178": 2.94, "Zn54–O61": 3.2, "O66–Si147": 3.37}}, {"eV_higher": 1.63, "net_spin_moment_mu_B": 0, "new_bonds_angstrom": {"In22–O246": 2.29, "Zn50–O214": 2.28, "O209–O246": 1.48, "O220–O246": 1.43}, "broken_bonds_angstrom": {"Ga4–O79": 2.71, "In22–O209": 3.13, "In22–O220": 3.3, "Zn44–O89": 2.68, "Zn50–O220": 2.83}}, {"eV_higher": 1.87, "net_spin_moment_mu_B": 0, "new_bonds_angstrom": {"Ga9–O231": 2.15, "Ga11–O246": 1.98, "Zn41–O196": 2.17, "Zn49–O202": 2.09, "Zn49–O246": 2.01, "O178–O246": 1.37}, "broken_bonds_angstrom": {"Ga11–O178": 2.88, "Ga17–O114": 2.44, "Zn49–O100": 2.9, "Zn49–O178": 2.94}}, {"eV_higher": 1.94, "net_spin_moment_mu_B": 0, "new_bonds_angstrom": {"Ga11–O246": 1.91, "In24–O246": 2.23, "In28–O212": 2.26, "In30–O184": 2.27, "In37–O214": 2.42, "Zn41–O246": 1.97, "Zn49–O246": 2.11, "Zn52–O188": 2.08, "Si147–O178": 1.78, "O176–O178": 1.32}, "broken_bonds_angstrom": {"Ga11–O178": 2.8, "In24–O178": 4.83, "In28–O223": 2.98, "In30–O176": 3.06, "In37–O188": 2.82, "Zn41–O178": 3.32, "Zn49–O178": 4.44, "Si147–O176": 2.66}}, {"eV_higher": 2.14, "net_spin_moment_mu_B": 0, "new_bonds_angstrom": {"In22–O246": 2.3, "In24–O246": 2.15, "O209–O246": 1.42}, "broken_bonds_angstrom": {"Ga17–O114": 2.76, "In22–O209": 2.75, "In24–O209": 2.92}}]}}, {"charge": "+1", "formation_energy_eV": {"HSE06": -0.18, "HISS": -0.71, "r²SCAN": 0.64}, "in_HSE06": {"net_spin_moment_mu_B": 1, "atoms": [{"atom": "O246", "bonds_angstrom": {"O66": 1.289, "In36": 2.232}, "bond_angles_degrees": [119.1], "iao_charge": -0.24}, {"atom": "O66", "bonds_angstrom": {"O246": 1.289, "In22": 2.191}, "bond_angles_degrees": [121.7], "iao_charge": -0.2, "iao_charge_in_the_clean_stack": -0.89}, {"atom": "Ga11", "bonds_angstrom": {"O61": 1.803, "O178": 1.848, "O65": 1.86, "O205": 1.9}, "bond_angles_degrees": [86.0, 98.3, 105.3, 105.4, 123.4, 126.7], "iao_charge": 1.08, "iao_charge_in_the_clean_stack": 1.05}, {"atom": "O176", "bonds_angstrom": {"Si147": 1.628, "Zn49": 2.151, "In30": 2.245}, "bond_angles_degrees": [93.8, 100.5, 127.1], "iao_charge": -1.0, "iao_charge_in_the_clean_stack": -0.86}, {"atom": "In25", "bonds_angstrom": {"O83": 2.015, "O188": 2.091, "O202": 2.112, "O203": 2.131, "O123": 2.133}, "iao_charge": 1.18, "iao_charge_in_the_clean_stack": 1.19}, {"atom": "O184", "bonds_angstrom": {"Si151": 1.658, "Zn52": 1.991, "In30": 2.235}, "bond_angles_degrees": [113.1, 114.3, 131.1], "iao_charge": -0.98, "iao_charge_in_the_clean_stack": -1.01}, {"atom": "In36", "bonds_angstrom": {"O209": 2.071, "O243": 2.144, "O63": 2.145, "O130": 2.223, "O85": 2.228, "O246": 2.232}, "iao_charge": 1.21, "iao_charge_in_the_clean_stack": 1.23}, {"atom": "Zn49", "bonds_angstrom": {"O203": 2.014, "O61": 2.101, "O226": 2.102, "O176": 2.151}, "bond_angles_degrees": [82.9, 85.5, 104.8, 111.9, 135.7, 138.5], "iao_charge": 1.53, "iao_charge_in_the_clean_stack": 1.52}], "new_bonds_angstrom": {"In26–O234": 2.44, "In28–O212": 2.31, "In30–O184": 2.23, "In36–O246": 2.23, "Zn49–O61": 2.1, "Zn49–O176": 2.15, "Zn54–O108": 2.18, "O66–O246": 1.29, "O127–Si147": 1.71}, "broken_bonds_angstrom": {"Ga11–O176": 3.01, "In25–O184": 2.7, "In36–O66": 3.07, "Zn49–O100": 3.58, "Zn49–O178": 2.66, "Zn54–O61": 3.24, "O66–Si147": 3.48}, "largest_move_of_a_host_atom_angstrom": {"within 5 Å": 1.78, "beyond": 0.85}, "hirshfeld_spins": {"O66": 0.48, "O246": 0.47}, "hyperfine_couplings_MHz": [{"atom": "O66", "isotope": "O-17", "isotropic": -46.7, "principal_values": [-223.2, 37.9, 45.4]}, {"atom": "O246", "isotope": "O-17", "isotropic": -47.7, "principal_values": [-222.6, 37.2, 42.4]}, {"atom": "In22", "isotope": "In-115", "isotropic": -140.7, "principal_values": [-145.1, -140.2, -136.7]}, {"atom": "In36", "isotope": "In-115", "isotropic": -58.1, "principal_values": [-61.5, -57.3, -55.6]}], "localised_orbitals": [{"eV": -0.38, "spin": "up", "filling": 1.0, "share_on_the_near_atoms": 0.57, "largest_shares": {"O246": 0.25, "O66": 0.24}}, {"eV": 0.28, "spin": "up", "filling": 1.0, "share_on_the_near_atoms": 0.94, "largest_shares": {"O246": 0.4, "O66": 0.38}}, {"eV": 0.67, "spin": "down", "filling": 1.0, "share_on_the_near_atoms": 0.94, "largest_shares": {"O246": 0.41, "O66": 0.39}}, {"eV": 3.84, "spin": "down", "filling": 0.0, "share_on_the_near_atoms": 0.94, "largest_shares": {"O66": 0.44, "O246": 0.43}}], "included_correction_for_periodic_images_eV": 0.08, "near_atoms_angstrom": {"O178": [0.17, 0.07, 0.02], "Zn41": [-0.77, -1.35, 0.9], "Ga11": [1.68, 1.12, 0.22], "In24": [-0.87, 1.19, -1.45], "O226": [0.19, -2.63, -0.41], "O205": [1.29, 1.8, -1.51], "Zn49": [2.04, -1.82, 0.15], "O85": [-2.65, -0.88, 0.48], "O209": [-1.77, 2.25, 0.27], "O246": [-1.3, 0.54, 2.55], "O176": [1.76, -1.17, 2.18], "O61": [3.08, 0.0, -0.01], "O66": [-0.36, 1.41, 2.73], "O65": [1.69, 2.73, 1.15], "O208": [-2.77, 0.39, -2.07], "O223": [-0.58, -2.33, 2.56], "In36": [-3.1, 1.11, 1.37], "In22": [-0.39, 3.35, 1.7], "Si147": [0.77, -1.83, 3.3], "O203": [3.56, -2.6, -0.91], "O243": [-3.87, -0.31, 2.79], "O202": [2.88, -3.53, 1.56], "In30": [3.62, -1.97, 3.14], "O63": [-3.71, 2.58, 2.8], "O123": [4.95, -1.47, 1.62], "O83": [-4.21, -3.44, 0.48], "O130": [-5.23, 1.44, 0.82], "In25": [4.78, -3.37, 0.66], "O188": [4.59, -5.24, -0.24], "Si151": [-4.59, -3.3, 4.18], "O184": [5.04, -3.69, 3.33], "Zn52": [4.8, 5.36, 3.01]}}, "change of HSE06's formation energy in a cell of twice the area, eV": -0.03, "higher_forms_without_the_electronic_search": {"HSE06": [{"eV_higher": 0.15, "net_spin_moment_mu_B": 1, "new_bonds_angstrom": {"In22–O246": 2.17, "In26–O234": 2.41, "In28–O212": 2.3, "In30–O184": 2.24, "In36–O246": 2.29, "Zn49–O61": 2.1, "Zn49–O176": 2.17, "Zn49–O202": 2.29, "Zn54–O108": 2.18, "O66–O246": 1.31, "O127–Si147": 1.71}, "broken_bonds_angstrom": {"Ga11–O176": 2.97, "In22–O66": 2.98, "In25–O184": 2.62, "In36–O66": 3.14, "Zn49–O100": 3.59, "Zn49–O178": 2.75, "Zn54–O61": 3.24, "O66–Si147": 3.86}}], "r²SCAN": [{"eV_higher": 0.18, "net_spin_moment_mu_B": 1, "new_bonds_angstrom": {"In22–O246": 2.19, "In26–O234": 2.4, "In28–O212": 2.28, "In30–O184": 2.25, "In36–O246": 2.29, "Zn49–O61": 2.09, "Zn49–O176": 2.2, "Zn49–O202": 2.25, "Zn54–O108": 2.18, "O66–O246": 1.32, "O127–Si147": 1.72}, "broken_bonds_angstrom": {"Ga11–O176": 2.95, "Ga20–O242": 2.85, "In22–O66": 3.0, "In36–O66": 3.15, "Zn49–O100": 3.56, "Zn49–O178": 2.78, "Zn54–O61": 3.22, "O66–Si147": 3.91}}, {"eV_higher": 0.28, "net_spin_moment_mu_B": 1, "new_bonds_angstrom": {"Ga11–O246": 1.88, "In24–O246": 2.1, "Zn41–O246": 1.92, "Zn49–O61": 2.09, "Zn49–O202": 2.19, "Zn54–O108": 2.04, "Zn54–O178": 2.14, "O100–O178": 1.38}, "broken_bonds_angstrom": {"Ga11–O178": 3.3, "Ga13–O100": 2.45, "In24–O178": 3.45, "Zn41–O178": 3.83, "Zn49–O100": 2.99, "Zn54–O61": 3.15, "Zn54–O224": 2.84}}, {"eV_higher": 0.4, "net_spin_moment_mu_B": 1, "new_bonds_angstrom": {"Ga11–O246": 1.9, "In24–O246": 2.21, "In28–O212": 2.31, "In30–O184": 2.32, "Zn41–O246": 1.96, "Zn49–O246": 2.14, "Si147–O178": 1.77, "O176–O178": 1.33}, "broken_bonds_angstrom": {"Ga11–O178": 2.7, "In24–O178": 4.7, "In28–O223": 2.94, "In30–O176": 2.81, "Zn41–O178": 3.35, "Zn49–O178": 4.43, "Si147–O176": 2.69}}, {"eV_higher": 0.47, "net_spin_moment_mu_B": 1, "new_bonds_angstrom": {"In26–O234": 2.47, "In28–O212": 2.43, "In30–O184": 2.37, "Zn49–O61": 2.09, "Zn49–O176": 2.28, "Zn49–O202": 2.12, "Zn54–O108": 2.21, "O66–O246": 1.33, "Si147–O246": 1.78}, "broken_bonds_angstrom": {"Ga11–O176": 2.96, "Ga20–O242": 2.8, "Zn49–O100": 3.59, "Zn49–O178": 2.77, "Zn54–O61": 3.2, "O66–Si147": 2.75}}, {"eV_higher": 0.53, "net_spin_moment_mu_B": 1, "new_bonds_angstrom": {"Ga9–O231": 2.15, "Ga11–O246": 2.04, "Ga20–O178": 1.89, "In26–O234": 2.3, "In28–O212": 2.36, "In30–O184": 2.19, "Zn41–O246": 2.23, "Zn49–O61": 2.12, "Zn49–O176": 2.14, "Zn49–O202": 2.28, "Zn53–O123": 2.22, "Zn54–O108": 2.13, "O66–O246": 1.33, "O127–Si147": 1.71}, "broken_bonds_angstrom": {"Ga11–O176": 3.11, "Ga11–O178": 3.7, "Ga20–O242": 3.12, "In25–O184": 2.84, "In36–O66": 2.82, "Zn49–O100": 3.74, "Zn49–O178": 3.54, "Zn54–O61": 3.29, "O66–Si147": 3.5}}, {"eV_higher": 0.72, "net_spin_moment_mu_B": 1, "new_bonds_angstrom": {"In22–O246": 2.21, "Zn54–O108": 2.21, "O220–O246": 1.38}, "broken_bonds_angstrom": {"In22–O209": 3.16, "In22–O220": 3.2, "Zn50–O220": 2.7, "Zn54–O61": 2.79}}, {"eV_higher": 0.91, "net_spin_moment_mu_B": 1, "new_bonds_angstrom": {"Ga11–O246": 2.01, "In24–O246": 2.36, "Zn41–O196": 2.16, "Zn49–O61": 2.1, "Zn49–O224": 2.08, "Zn54–O108": 1.95, "O178–O246": 1.36}, "broken_bonds_angstrom": {"Ga11–O178": 2.69, "Zn41–O178": 2.84, "Zn49–O226": 2.88, "Zn50–O114": 2.66, "Zn54–O61": 3.13, "Zn54–O224": 2.95}}, {"eV_higher": 0.96, "net_spin_moment_mu_B": 1, "new_bonds_angstrom": {"In22–O246": 2.31, "In24–O246": 2.15, "O209–O246": 1.39}, "broken_bonds_angstrom": {"In22–O209": 2.91, "In24–O209": 2.85}}]}}, {"charge": "0", "formation_energy_eV": {"HSE06": 1.26, "HISS": 1.16, "r²SCAN": 1.11}, "in_HSE06": {"net_spin_moment_mu_B": 0, "atoms": [{"atom": "O246", "bonds_angstrom": {"Ga11": 1.847, "Zn41": 1.9, "In24": 2.066}, "bond_angles_degrees": [105.6, 121.4, 132.4], "iao_charge": -0.99}, {"atom": "Ga11", "bonds_angstrom": {"O61": 1.829, "O246": 1.847, "O65": 1.908, "O205": 2.065, "O176": 2.085}, "iao_charge": 1.05, "iao_charge_in_the_clean_stack": 1.05}, {"atom": "O178", "bonds_angstrom": {"O100": 1.432, "Zn49": 1.984, "Zn54": 2.002}, "bond_angles_degrees": [113.5, 117.2, 128.9], "iao_charge": -0.66, "iao_charge_in_the_clean_stack": -1.03}, {"atom": "In24", "bonds_angstrom": {"O246": 2.066, "O208": 2.126, "O114": 2.129, "O205": 2.181, "O209": 2.198, "O108": 2.39}, "iao_charge": 1.2, "iao_charge_in_the_clean_stack": 1.21}, {"atom": "Zn41", "bonds_angstrom": {"O246": 1.9, "O223": 1.943, "O226": 1.975, "O85": 1.98}, "bond_angles_degrees": [92.3, 96.2, 100.9, 112.8, 123.1, 127.1], "iao_charge": 1.52, "iao_charge_in_the_clean_stack": 1.52}, {"atom": "Zn49", "bonds_angstrom": {"O203": 1.938, "O178": 1.984, "O61": 2.093, "O226": 2.109}, "bond_angles_degrees": [84.3, 84.8, 90.6, 102.0, 127.7, 141.6], "iao_charge": 1.55, "iao_charge_in_the_clean_stack": 1.52}, {"atom": "O100", "bonds_angstrom": {"O178": 1.432, "Ga20": 1.941, "Ga2": 2.146}, "bond_angles_degrees": [105.2, 111.1, 112.4], "iao_charge": -0.39, "iao_charge_in_the_clean_stack": -0.9}, {"atom": "Zn54", "bonds_angstrom": {"O62": 1.973, "O205": 1.976, "O178": 2.002, "O108": 2.091}, "bond_angles_degrees": [78.5, 87.7, 96.4, 108.9, 115.3, 151.1], "iao_charge": 1.53, "iao_charge_in_the_clean_stack": 1.52}], "new_bonds_angstrom": {"Ga11–O246": 1.85, "In24–O246": 2.07, "In40–O224": 2.27, "Zn41–O246": 1.9, "Zn49–O61": 2.09, "Zn54–O108": 2.09, "Zn54–O178": 2.0, "O100–O178": 1.43}, "broken_bonds_angstrom": {"Ga11–O178": 3.28, "In24–O178": 3.36, "Zn41–O178": 3.76, "Zn49–O100": 2.87, "Zn54–O61": 3.08, "Zn54–O224": 2.85}, "largest_move_of_a_host_atom_angstrom": {"within 5 Å": 2.29, "beyond": 0.57}, "localised_orbitals": [{"eV": 0.22, "spin": "both", "filling": 1.0, "share_on_the_near_atoms": 0.59, "largest_shares": {"O178": 0.42, "O100": 0.12, "O246": 0.12, "O224": 0.09}}], "included_correction_for_periodic_images_eV": 0.0, "near_atoms_angstrom": {"O246": [0.0, 0.0, 0.0], "Ga11": [1.54, 0.9, 0.48], "Zn41": [-0.86, -1.54, 0.7], "In24": [-0.92, 1.19, -1.42], "O205": [1.18, 1.81, -1.33], "O176": [1.41, -0.14, 2.29], "O226": [0.12, -2.74, -0.52], "Zn49": [2.04, -1.86, -0.47], "O178": [1.49, -1.02, -2.18], "O85": [-2.71, -0.87, 0.49], "O209": [-1.83, 2.26, 0.28], "O66": [-0.98, 1.04, 2.6], "O61": [2.99, -0.04, -0.11], "Si147": [-0.05, -0.22, 3.07], "O223": [-0.74, -1.66, 2.64], "O65": [1.6, 2.67, 1.2], "O208": [-2.72, 0.3, -2.11], "Zn54": [1.92, 0.81, -2.87], "O108": [-0.04, 0.56, -3.55], "Ga20": [-0.69, -2.8, -2.24], "O100": [0.82, -1.91, -3.07], "O114": [-1.52, 2.76, -2.73], "O203": [3.73, -2.68, -0.95], "Ga2": [0.0, -0.86, -4.76], "O62": [3.03, 2.04, -3.95]}}, "change of HSE06's formation energy in a cell of twice the area, eV": 0.06, "higher_forms_without_the_electronic_search": {"HSE06": [{"eV_higher": 0.09, "net_spin_moment_mu_B": 0, "new_bonds_angstrom": {"Ga9–O231": 2.16, "Ga11–O246": 1.93, "Ga19–O178": 2.19, "Ga20–O178": 1.91, "In30–O184": 2.22, "Zn41–O246": 2.15, "Zn49–O61": 2.2, "Zn49–O202": 2.12, "Zn53–O123": 2.2, "Zn54–O108": 2.14, "O176–O246": 1.46}, "broken_bonds_angstrom": {"Ga11–O176": 2.61, "Ga11–O178": 3.84, "In25–O184": 2.77, "In30–O176": 3.19, "Zn49–O100": 3.51, "Zn49–O178": 3.52, "Zn54–O61": 3.27}}], "r²SCAN": [{"eV_higher": 0.13, "net_spin_moment_mu_B": 0, "new_bonds_angstrom": {"Ga9–O231": 2.15, "Ga11–O246": 1.93, "Ga19–O178": 2.19, "Ga20–O178": 1.9, "In30–O184": 2.24, "Zn41–O246": 2.15, "Zn49–O61": 2.18, "Zn49–O202": 2.13, "Zn49–O246": 2.3, "Zn53–O123": 2.2, "Zn54–O108": 2.13, "O176–O246": 1.5}, "broken_bonds_angstrom": {"Ga11–O176": 2.62, "Ga11–O178": 3.84, "Ga20–O242": 3.06, "In25–O184": 2.71, "In30–O176": 3.14, "Zn49–O100": 3.48, "Zn49–O178": 3.51, "Zn54–O61": 3.24}}, {"eV_higher": 0.3, "net_spin_moment_mu_B": 0, "new_bonds_angstrom": {"Ga9–O231": 2.25, "Ga11–O246": 1.96, "Ga20–O178": 2.22, "Zn41–O246": 2.12, "Zn49–O61": 2.17, "Zn49–O202": 2.16, "Zn49–O246": 2.21, "Zn54–O108": 2.21, "O178–O246": 1.49}, "broken_bonds_angstrom": {"Ga11–O178": 3.08, "Ga20–O242": 2.92, "Zn41–O178": 2.32, "Zn49–O100": 3.21, "Zn49–O178": 2.95, "Zn54–O61": 2.96}}, {"eV_higher": 0.34, "net_spin_moment_mu_B": 0, "new_bonds_angstrom": {"In24–O246": 2.1, "Zn41–O246": 1.98, "O178–O246": 1.45}, "broken_bonds_angstrom": {"In24–O178": 2.91, "Zn41–O178": 2.82}}, {"eV_higher": 0.4, "net_spin_moment_mu_B": 0, "new_bonds_angstrom": {"Ga11–O246": 1.91, "In24–O246": 2.17, "In28–O212": 2.27, "Zn41–O246": 1.95, "Zn49–O246": 2.12, "Si147–O178": 1.69, "O176–O178": 1.46}, "broken_bonds_angstrom": {"Ga11–O178": 2.66, "In24–O178": 4.79, "In28–O223": 3.12, "Zn41–O178": 3.49, "Zn49–O178": 4.58, "Si147–O176": 2.69}}, {"eV_higher": 0.44, "net_spin_moment_mu_B": 0, "new_bonds_angstrom": {"In28–O212": 2.48, "O66–O246": 1.47, "Si147–O246": 1.67}, "broken_bonds_angstrom": {"O66–Si147": 2.74}}, {"eV_higher": 0.48, "net_spin_moment_mu_B": 0, "new_bonds_angstrom": {"In28–O212": 2.39, "In36–O246": 2.28, "O66–O246": 1.48, "Si147–O246": 1.67}, "broken_bonds_angstrom": {"In36–O66": 3.07, "O66–Si147": 2.37}}, {"eV_higher": 0.57, "net_spin_moment_mu_B": 0, "new_bonds_angstrom": {"In22–O246": 2.24, "In24–O246": 2.08, "O209–O246": 1.49}, "broken_bonds_angstrom": {"In22–O209": 2.62, "In24–O209": 2.91}}, {"eV_higher": 0.92, "net_spin_moment_mu_B": 0, "new_bonds_angstrom": {"Ga11–O66": 2.0, "In28–O212": 2.32, "In30–O184": 2.3, "In36–O246": 2.22, "Zn41–O246": 2.1, "Zn49–O61": 2.11, "Zn54–O108": 2.15, "O66–O246": 1.46, "O127–Si147": 1.72}, "broken_bonds_angstrom": {"Ga11–O176": 2.88, "Ga20–O242": 2.91, "In25–O184": 2.73, "In36–O66": 3.16, "Zn49–O100": 3.24, "Zn54–O61": 3.17, "O66–Si147": 3.53}}]}}], "agreement_of_the_functionals": {"formation_energies_of_one_sign": "2 of 3"}, "run_times": ["r²SCAN relaxation in our DFT code, 42 runs (245 to 246 atoms): 92 to 1,064 s each on 16 vCPUs (AMD EPYC, AMD EPYC 9755, Intel Xeon, Intel Xeon 6975P-C).", "search of the defect's forms with the learned potential PET-MAD, 2 runs (246 atoms): 485 to 667 s each on 16 vCPUs (AMD EPYC).", "r²SCAN single point with a search for lower states in our DFT code, 4 runs (245 to 246 atoms): 126 to 755 s each on 16 vCPUs (AMD EPYC, Intel Xeon).", "r²SCAN rough single points on the proposed forms in our DFT code, 7 runs (246 atoms): 68 to 135 s each on 16 vCPUs (AMD EPYC, Intel Xeon).", "relaxations with a learned potential, and not DFT, 6 runs (246 atoms): 5 to 18 s each on one shared H100.", "HSE06 relaxation in our DFT code (245 atoms): 22 s on one H200.", "HSE06 single point with a search for lower states in our DFT code (245 atoms): 39 s on one H200.", "HSE06 relaxation in our DFT code, 5 runs (246 atoms): 479 to 1,698 s each on 16 vCPUs (AMD EPYC, Intel Xeon).", "HSE06 single point with a search for lower states in our DFT code, 6 runs (246 atoms): 36 to 200 s each on one H100.", "HISS single point with a search for lower states in our DFT code, 3 runs (246 atoms): 51 to 89 s each on one H100.", "HISS single point with a search for lower states in our DFT code (245 atoms): 61 s on one H200.", "TASK single point with a search for lower states in our DFT code, 3 runs (246 atoms): 13 to 36 s each on one H100.", "TASK single point with a search for lower states in our DFT code (245 atoms): 119 s on 16 vCPUs (AMD EPYC).", "r²SCAN relaxation in our DFT code (245 atoms): 17 s on one H100.", "HSE06 relaxation in our DFT code, 4 runs (490 to 491 atoms): 27 to 105 s each on one H100."]}